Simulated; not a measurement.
{"formula": "LaAgSe2", "space_group": "Cc", "property": "relaxed structure and formation energy", "method": {"name": "r²SCAN+rVV10", "program": "dft"}, "notes": ["The hull is built from a list of measured and predicted phases of these elements, in the same method. Most of those were relaxed by a learned potential and then loosely by DFT, which in a few left the potential's cell as it was.", "In our tests the cohesive energies of 22 transition metals missed by 0.4 eV per atom on average, and a compound carries its elements' errors in proportion.", "A label such as Se1 counts that element's sites, in the structure's order.", "The formation energy is relative to fcc Ag, double hcp La and trigonal Se.", "r²SCAN+rVV10 puts Cu's and Ag's filled d levels too high, so such a compound's gap is typically 0.6 to 1.1 eV too narrow, and can close."], "caution": "Some of these results are doubtful; see the notes after them.", "structure": {"cell": {"a": 8.464, "b": 8.296, "c": 7.545, "beta": 123.3}, "sites": [["Ag", "4a", 0, 0.1503, 0], ["La", "4a", 0.1309, 0.3711, 0.6049], ["Se", "4a", 0.3656, 0.3759, 0.083], ["Se", "4a", 0.3828, 0.1099, 0.6328]], "relaxed_in": "r²SCAN+rVV10", "before_relaxation": {"source": "a calculated one from the Alexandria database", "space_group": "Cc", "cell": {"a": 8.613, "b": 8.308, "c": 7.676, "beta": 121.58}, "sites": [["Ag", "4a", 0, 0.1554, 0], ["La", "4a", 0.169, 0.3658, 0.6435], ["Se", "4a", 0.3954, 0.3767, 0.1066], ["Se", "4a", 0.4355, 0.1126, 0.6871]]}}, "values": {"formation_energy_eV_per_atom": -1.431, "energy_above_hull_meV_per_atom": 103, "cohesive_energy_eV_per_atom": 4.63, "band_gap_eV": 1.52, "gap_is_direct": false, "least_direct_gap_eV": 2.17, "density_g_per_cm3": 6.07, "volume_Å3_per_atom": 27.68, "magnetic_order": "none", "dimensions_of_bonding": 3, "is_polar": true, "nearest_neighbours_Å": {"Ag–Se": 2.65, "La–Se": 2.96}, "neighbours": {"Ag": "5 Se (3 at 2.65 to 2.77 and 2 at 3.37 to 3.55 Å) [distorted AgSe₅ square pyramid; 1 more Se at 4.05 Å]", "La": "6 Se at 2.96 to 3.02 Å [LaSe₆ octahedron, angles 86 to 98°]", "Se1": "3 Ag (1 at 2.70, 1 at 2.77 and 1 at 3.37 Å) and 3 La (1 at 2.96, 1 at 2.98 and 1 at 3.02 Å)", "Se2": "2 Ag at 2.65 and 3.55 Å and 3 La (1 at 2.97 and 2 at 2.98 Å)"}, "shortest_distances_of_other_pairs_Å": {"Ag–La": 3.62}, "lowest_mixture_of_other_formulas": [{"formula": "La10Se19", "space_group": "P4_2/n", "share_of_atoms": 0.725, "formation_energy_eV_per_atom": -2.102, "structure_is_from": "the Materials Project"}, {"formula": "Ag", "share_of_atoms": 0.2}, {"formula": "Ag2Se", "space_group": "P2_12_12_1", "share_of_atoms": 0.075, "formation_energy_eV_per_atom": -0.125, "structure_is_from": "the Materials Project"}], "energy_above_that_mixture_meV_per_atom": 103}, "notes_on_the_results": {"notes": ["DFT reaches this structure both by itself and after a learned potential has taken the relaxation's first steps. No distortion of lower symmetry was looked for, except any that an order of spins or orbitals brings, so the crystal may be unstable against one.", "The crystal's relaxation moved far from the starting structure.", "Through its 5 Se, Ag shares edges with 6 La, and corners with 8 Ag (Ag–Se–Ag 86 to 150°) and 3 La. Through its 6 Se, La shares edges with 6 Ag and 4 La, and corners with 3 Ag and 4 La (La–Se–La 171 to 174°).", "Another structure of this formula, one built by analogy with a form of LaCuSe₂, in space group P2_1/c, lies 102 meV per atom below the crystal. That structure has a formation energy of −1.533 eV per atom and 24.9 Å³ per atom, and is listed with 16 atoms in its primitive cell. On its own mesh of k-points, that structure's gap is 1.3 eV in r²SCAN+rVV10.", "No moments survive from a start with parallel spins.", "The band gap is indirect, from the zone-boundary point k = (0, 1, 0) to Γ. The least direct gap lies at Γ. Here k is in the reciprocal axes of the conventional cell."], "on_the_method": {"known_error": "On compounds with a large volume per atom in our tests, it missed measured formation enthalpies by 0.06 eV per atom and volumes by 1.7% on average. Its competing phases and elements may have used any of our builds. Put on one zero, their energies agreed within 0.13 meV per atom in nine of ten, but about one magnetic run in fifty ended in another state."}}, "run_times": {"relaxation_and_ground_state": ["The learned potential PET-MAD, first guess at the structure, which DFT may not use (8 atoms): 9 s on 4 vCPUs (AMD EPYC).", "r²SCAN+rVV10 single point, 3 runs (8 atoms): from 17 s (45 k-points, spin-polarised) to 21 s (180 k-points) on 4 vCPUs (AMD EPYC), summing to 56 s.", "r²SCAN+rVV10 relaxation, 2 runs (8 atoms): 18 s (32 k-points, 5 steps) and 39 s (45 k-points, 10 steps) on 4 vCPUs (AMD EPYC).", "r²SCAN+rVV10 single point with band energies (8 atoms, 45 k-points, bands at 107 k-points): 12 s on 16 vCPUs (AMD EPYC).", "r²SCAN+rVV10 single point with band energies (8 atoms, 45 k-points, bands at 19 k-points): 7 s on 4 vCPUs (AMD EPYC).", "Together these used 12 vCPU-minutes."]}}